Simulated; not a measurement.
{"formula": "ZnFeGeO4", "space_group": "P4_122", "property": "band gap", "method": {"name": "HSE06, without phonons or spin–orbit coupling", "program": "dft", "known_error": "In our tests on 44 magnetic insulators of 3d metals, HSE06 missed the measured gap, mostly an edge of absorption, by 0.7 eV on average, and was usually too wide."}, "notes": ["Whether the gap is direct is judged in the zone of the magnetic cell, which is twice as large as the crystal's primitive cell and folds its bands.", "The remaining notes are on the crystal's structure and ground state.", "r²SCAN+U can choose the wrong magnetic order, or give one to a crystal that really has none."], "structure": {"cell": {"a": 5.929, "c": 8.381}, "sites": [["Zn", "4a", 0, 0.2515, 0], ["Fe", "4b", 0.5, 0.2509, 0], ["Ge", "4c", 0.2467, 0.2467, 0.375], ["O", "8d", 0.0024, 0.2481, 0.2511], ["O", "8d", 0.2483, 0.4924, 0.4966]], "relaxed_in": "r²SCAN+U (U = 2.5 eV on Fe)", "starting_structure": "a calculated one from the Open Quantum Materials Database"}, "values": {"band_gap_eV": 1.9, "gap_type": "direct", "least_direct_gap_eV": 1.9, "sizes_of_the_largest_moments_within_atomic_spheres_μB": {"Fe": 3.49}}, "ground_state": {"method": "r²SCAN+U", "program": "dft", "energy_above_hull_meV_per_atom": 22, "band_gap_eV": 1.37, "magnetic_order": "antiferromagnetic"}, "run_times": {"this_property": ["HSE06 single point with band energies (56 atoms, 8 k-points, bands at 3 k-points, spin-polarised): 2.6 min on 32 vCPUs (Intel Xeon)."]}}